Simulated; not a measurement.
{"formula": "Cu5Si2S7", "space_group": "Cc", "property": "vacancy", "of": {"defect": "Si vacancy", "site": ["Si", "4a", 0.1395, 0.1713, 0.7077], "ends_as": "Cu on Si's site beside a vacancy of Cu", "charge": 0}, "method": {"name": "r²SCAN supercell, relaxed in a fixed cell", "program": "dft", "known_error": "In 25 pure metals the vacancy's energy was 0.3 eV from the measured one on average and up to 1.1 eV off; no alloy or metallic compound was checked, and of magnetic compounds only two oxides, whose O vacancies were 0.3 and 0.9 eV too high."}, "notes": ["It is in a supercell of 84 atoms that repeats every 9.5 Å.", "In the compound the chemical potential of Si is at most its element's, and wherever it is lower, the vacancy costs less by as much.", "An element's sites are numbered in the order in which the structure lists them.", "The remaining notes are on the crystal's structure and ground state.", "A real form can lie above another if it is made at high pressure or temperature. DFT can also misrank two forms, as r²SCAN puts rutile above anatase, and hcp Co above bcc."], "caution": "The crystal's structure or ground state is in some doubt; see the notes after the results.", "values": {"formation_energy_with_its_atom_put_in_its_element_eV": 2.88, "the_same_with_no_atom_moved_eV": 4.33, "element_as": "Si (space group Fd-3m)", "change_of_net_moment_muB": 0.0}, "structure": {"cell": {"a": 16.249, "b": 6.304, "c": 9.544, "beta": 92.19}, "sites": [["Cu", "4a", 0, 0.1464, 0], ["Cu", "4a", 0.0682, 0.3261, 0.3533], ["Cu", "4a", 0.2147, 0.3355, 0.0727], ["Cu", "4a", 0.2846, 0.1762, 0.4361], ["Cu", "4a", 0.4292, 0.1718, 0.1474], ["Si", "4a", 0.1395, 0.1713, 0.7077], ["Si", "4a", 0.3554, 0.3356, 0.7755], ["S", "4a", 0.0391, 0.3266, 0.802], ["S", "4a", 0.1076, 0.1491, 0.1593], ["S", "4a", 0.171, 0.3302, 0.5215], ["S", "4a", 0.2475, 0.1695, 0.8631], ["S", "4a", 0.3195, 0.3443, 0.2348], ["S", "4a", 0.3915, 0.1692, 0.5934], ["S", "4a", 0.4516, 0.3204, 0.9339]], "relaxed_in": "r²SCAN", "starting_structure": "a measured one from the Crystallography Open Database"}, "ground_state": {"method": "r²SCAN", "program": "dft", "energy_above_hull_meV_per_atom": 8, "magnetic_order": "none"}, "notes_on_the_results": {"notes": ["Of the sites that DFT relaxed, the cheapest is Si1.", "Relaxing moves the nearest atoms: 4 S by 0.07 Å outwards on average. One Cu atom moves into the empty site and leaves its own, so the defect is an antisite beside a vacancy of Cu. The distances that shorten by 0.4 Å or more, to under 3.6 Å, are 2 Cu–S from 5.26 to 2.23 Å, 1 Cu–S from 3.78 to 2.22 Å and 1 Cu–Cu from 5.20 to 3.55 Å.", "A learned potential (PET-OMat) gave DFT its first guesses. It also pushed the atoms around this vacancy to look for other minima, and the lowest that it reached in that way led DFT to a higher form. The potential also relaxed nearby atoms of other elements into the empty site. Only its lowest result was a further starting structure for DFT, with one Cu moved in from 3.8 Å away. That led to the lowest form. No run began with a new bond between the anions around the site that the Cu left, which might lower the form with the moved Cu. A form with the site still empty could persist behind a barrier, which wasn't calculated. Such a starting structure might lower another site too. Such a search can miss a still lower form. Also relaxed: Si1 from its first guess, 0.88 eV higher (its largest move is Cu's 0.20 Å); Si1 from a pushed guess, 1.04 eV higher (its largest move is S's 0.92 Å and its shortest new contact is S–S at 2.17 Å); Si2 from its first guess, 1.08 eV higher (its largest move is Cu's 0.15 Å); Si2 from a pushed guess, 1.42 eV higher. Part of that comparison is only on the relaxation's coarser k-points.", "The remaining notes are on the crystal's structure and ground state.", "The crystal lies 8 meV per atom above another structure of this formula, one built by analogy with a form of Cu₅Sn₂S₇, in space group C2.", "The ground state's Fermi level lies about 0.2 eV below a gap of about 2.1 eV, with 2 holes between them for every 28 atoms."]}, "run_times": {"this_property": ["The learned potential PET-OMat, relaxations of a supercell with a vacancy (83 atoms, 2 defect positions): 57 s on 16 vCPUs (AMD EPYC).", "r²SCAN relaxation in a fixed cell, 4 runs (83 atoms, 12 k-points): from 84 s (5 steps) to 2.2 min (9 steps) on 16 vCPUs (AMD EPYC), summing to 6.5 min.", "r²SCAN single point, 12 runs: from 44 s (83 atoms, 12 k-points) to 2.8 min (83 atoms, 12 k-points, spin-polarised) on 16 vCPUs (AMD EPYC), summing to 24 min.", "r²SCAN single point (28 atoms, 36 k-points): 32 s on 4 vCPUs (AMD EPYC).", "r²SCAN relaxation in a fixed cell, 2 runs (12 k-points): 3.1 min (83 atoms, 4 steps) and 3.5 min (84 atoms, 5 steps) on 16 vCPUs (Intel Xeon).", "r²SCAN single point, 3 runs (83 atoms): from 5.5 min (12 k-points, spin-polarised) to 12 min (90 k-points) on 16 vCPUs (Intel Xeon), summing to 24 min.", "Together these used 16 vCPU-hours.", "Its runs, timed or not, include those on the perfect crystal, but not any shared ones behind its element's energy.", "Besides those, the learned potential PET-OMat, relaxations with an atom of another element moved into the empty site: 10 min on 16 vCPUs (Intel Xeon), for 64 vacancies at once."]}}